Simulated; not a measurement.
{"formula": "Ca2FeSbO6", "space_group": "I4/m", "property": "magnetic ordering temperature, exchange couplings and magnons", "method": {"name": "r²SCAN linear response, with a classical Monte Carlo", "program": "The DFT code and UppASD 6.0.2", "known_error": "On insulators it came within a fifth of the measured ordering temperature for 10 of 16 in our first test, but within a quarter for only 3 of 11 in a second, where it gave 0.5 to 5 times the measured one."}, "notes": ["These values belong to the calculated collinear order, which may well not be the real one, and another order would have others.", "The spins are turned slightly, with all the electrons free to relax, and the energy is mapped on E = −Σ J e·e over pairs of unit vectors, so a positive J favours parallel spins.", "The response is on a k-mesh of 72 points, with 212 empty bands and a smearing of 0.05 eV.", "The response leaves out the U with which the crystal was relaxed.", "The model leaves out anisotropy, which can hold a collinear order against a small gain.", "The Curie–Weiss temperature is much rougher than an ordering temperature, and can have the wrong sign where couplings compete.", "A coupling's neighbours are the number of such pairs that an atom of its first site has, on average.", "With the same couplings, quantum spins S would have mean-field and Curie–Weiss temperatures (S + 1)/S times as large as these classical ones.", "For Cr, Mn, Fe and Ni, r²SCAN's couplings are about 1.1 to 1.7 times too strong (judging by Alaei et al., arXiv:2504.15764). Classical spins order too low, which partly hides that in the temperature.", "The values leave out spin–orbit coupling.", "The remaining notes are on the crystal's structure and ground state.", "In our tests on oxides, the gap in r²SCAN with a U missed measured ones by 0.5 eV on average, and was about as often too wide as too narrow.", "r²SCAN+U can choose the wrong magnetic order, or give one to a crystal that really has none."], "caution": "Some of these results are doubtful; see the notes after them.", "values": {"neel_temperature_K": null, "mean_field_temperature_K": null, "curie_weiss_temperature_K": -254, "model_keeps_the_order": false, "magnon_bandwidth_meV": null, "mean_spins_with_what_they_induce_μB": {"Fe": 4.93}, "chief_couplings": [{"pair": "Fe–Fe", "distance_Å": 5.45, "neighbours": 4, "spins": "parallel", "J_meV": -5.72}, {"pair": "Fe–Fe", "distance_Å": 5.52, "neighbours": 8, "spins": "opposed", "J_meV": -5.71}, {"pair": "Fe–Fe", "distance_Å": 7.71, "neighbours": 4, "spins": "parallel", "J_meV": 0.31}, {"pair": "Fe–Fe", "distance_Å": 7.91, "neighbours": 2, "spins": "parallel", "J_meV": 0.69}]}, "structure": {"cell": {"a": 5.449, "c": 7.911}, "sites": [["Ca", "4d", 0, 0.5, 0.25], ["Fe", "2a", 0, 0, 0], ["Sb", "2b", 0, 0, 0.5], ["O", "4e", 0, 0, 0.2513], ["O", "8h", 0.1877, 0.3172, 0]], "relaxed_in": "r²SCAN+U (U = 2.5 eV on Fe)", "starting_structure": "a calculated one from the Alexandria database"}, "ground_state": {"method": "r²SCAN+U", "program": "dft", "energy_above_hull_meV_per_atom": 38, "magnetic_order": "antiferromagnetic"}, "notes_on_the_results": {"notes": ["In this calculation it is an insulator.", "All of one atom's couplings add up to: Fe +25.2 meV. In such a sum each counts as positive where it favours this order. The model fades them out between 7 and 14 Å, and each sum is of the faded ones, though the chief couplings are given whole. In the model, parallel spins lie 45 meV per spin above this order, with the structure held.", "Cooled in UppASD, the model ends in another collinear order, 0.13 meV per spin below this order. That gain is 1.0% of the cooled state's energy. In that state the Fe–Fe pairs at 5.45 Å that are parallel in this order have a mean cosine of −1.00, and the Fe–Fe pairs at 5.52 Å that are opposed in this order have a mean cosine of 0.00.", "In a classical Monte Carlo (UppASD) the cooled state orders at 42 K, against 99 K in mean field. Since that state isn't the collinear order that was calculated, neither of its temperatures is given as a value. Couplings from small turns may not hold so far from the calculated order, so they suggest only that turning some spins would lower it.", "In our tests this response put near neighbours' couplings up to about 4 meV too far in favour of the order that it started from. With couplings as weak as these, that can decide whether the order is stable, and raise its temperature and its magnons' energies and speeds.", "The remaining notes are on the crystal's structure and ground state.", "The crystal lies 38 meV per atom above another structure of this formula, one from the Materials Project in space group P2_1/c."]}, "run_times": {"this_property": ["r²SCAN single point (20 atoms, 64 k-points, spin-polarised, light settings): 21 s on 4 vCPUs (Intel Xeon).", "r²SCAN single point with exchange couplings (20 atoms, 72 k-points, spin-polarised): 80 s on 16 vCPUs (AMD EPYC).", "UppASD, classical Heisenberg Monte Carlo temperature scan with the model's ground state (2 spins and 86 couplings per cell, supercells of some thousands of spins): 40 s on 16 vCPUs (AMD EPYC).", "Together these used 33 vCPU-minutes."]}}